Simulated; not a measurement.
{"formula": "Sr6NiRu2O12", "space_group": "C2/m", "property": "lattice thermal conductivity", "of": {"temperature_K": 600}, "method": {"name": "the phonons' Boltzmann equation with three-phonon, four-phonon and isotope scattering but none by spins, and wave-like tunnelling between branches, on forces from r²SCAN+U", "program": "The DFT code, phono3py 4.13 and FourPhonon 1.3, with our own scripts for the force constants", "known_error": "In our test of r²SCAN near 300 K on 7 crystals with such strongly damped phonons, it was typically a factor of 1.4 from the measured value, and mostly too low. None of those was a metal or a magnet, or held hydrogen."}, "notes": ["The crystal is taken as perfectly ordered, and any mixing of its elements on one kind of site, as in a solid solution, would usually lower the conductivity, and greatly if their masses differ widely.", "The conductivity is a mean over directions, for the perfect lattice as it is at 0 K, whether or not that survives to this temperature.", "The force constants were fitted to the forces in 36 randomly displaced supercells, with Born charges found by perturbation theory with PBEsol+U, on the crystal as relaxed in that, with a U of 6.2 eV on Ni and 3.5 eV on Ru.", "The forces are those of the antiferromagnetic state that was calculated, at 0 K. Heat that the spins carry is left out, and so is their scattering of phonons. That scattering would lower the lattice's part, above all where the spins are disordered. In our test at 300 K, MnF₂, MnO and MnTe, and NiO and Fe₂O₃ with a U, came out at 0.7 to 1.4 times their measured conductivities, but Cr₂O₃ at 3.4 times.", "The strongest bonds set the cubic forces' share, which says little of a loosely held atom.", "The carriers' medians are weighted by the heat that each mode carries, and that of the free path needn't be the product of the other two. These medians follow whichever modes still carry the heat, so more scattering can raise them.", "Branches are counted from the lowest at each wavevector.", "The phonons' mesh has 294 wavevectors, and a listed mode's share of the heat is that of all its equivalent wavevectors together. The modes nearest Γ also stand for the longer waves that the mesh misses, so their shares, and those of the lowest frequencies, depend on the mesh. The four-phonon rates are sampled at random, so the lifetime and share of a mode that is scattered mostly that way can be far off.", "Tunnelling between branches is in the conductivity, and is left out of the shares of the heat and of the medians.", "This cell is nearly made up of copies of a smaller one, whose branches it folds together, so tunnelling's share isn't settled. In our test, on structures that a learned potential relaxed and with its forces, practically pure MgO, Si and AlN in cells of 16 to 64 atoms got 11 to 25% less conductivity than in their own cells, and up to 22% of it counted as tunnelling, against under 1%.", "An element's sites are numbered in the order in which the structure lists them.", "The heat capacity and the diffusivity too are the vibrations' alone.", "Wavevectors q are in the reciprocal axes of the conventional cell.", "The remaining notes are on the crystal's structure and ground state.", "r²SCAN+U can choose the wrong magnetic order, or give one to a crystal that really has none."], "caution": "Some of these results are doubtful; see the notes after them.", "structure": {"cell": {"a": 16.538, "b": 5.517, "c": 6.882, "beta": 113.59}, "sites": [["Sr", "4i", 0.112, 0, 0.7089], ["Sr", "4i", 0.2075, 0, 0.2907], ["Sr", "4i", 0.4516, 0, 0.7127], ["Ni", "2a", 0, 0, 0], ["Ru", "4i", 0.3339, 0, 0.0009], ["O", "4e", 0.25, 0.25, 0], ["O", "4i", 0.0561, 0, 0.3305], ["O", "4i", 0.2805, 0, 0.683], ["O", "4i", 0.3855, 0, 0.3162], ["O", "8j", 0.0859, 0.2581, 0.0001]], "relaxed_in": "r²SCAN+U (U = 2.4 eV on Ni)", "starting_structure": "a guess, made by putting other elements into another crystal's structure, and relaxing or resizing it with learned potentials"}, "values": {"conductivity_W_per_m_K": 1.9, "conductivity_by_axis_W_per_m_K": {"a": 1.9, "b": 2.1, "c": 1.9}, "principal_conductivities_W_per_m_K": [1.9, 1.9, 2.1], "isotopically_pure_conductivity_W_per_m_K": 1.9, "conductivity_in_100_nm_grains_W_per_m_K": 1.7, "conductivity_by_axis_within_one_100_nm_grain_W_per_m_K": {"a": 1.7, "b": 1.9, "c": 1.6}, "frequency_below_which_heat_is_carried_in_100_nm_grains_cm-1": {"50%": 66, "90%": 383}, "percent_of_heat_by_the_lowest_three_branches_in_100_nm_grains": 65, "lattice_thermal_diffusivity_mm2_per_s": 0.68, "isochoric_heat_capacity_MJ_per_m3_K": 2.86, "heat_carriers": {"median_free_path_nm": 13, "median_speed_km_per_s": 3.2, "median_lifetime_ps": 4.1, "percent_of_heat_capacity_that_carries_half_the_heat": 0.44}, "frequency_below_which_heat_is_carried_cm-1": {"50%": 56, "90%": 310}, "percent_of_heat_by_frequency_cm-1": {"0 to 100": 73, "100 to 200": 12, "200 to 300": 4, "300 to 400": 3, "400 to 500": 1, "500 to 600": 3, "over 600": 3}, "percent_of_heat_by_branch": {"1": 22, "2": 30, "3": 19, "4": 1, "5": 1, "6": 1, "7 to 63": 26}, "modes_that_carry_the_most_heat": [{"branch": 3, "at": "q = (1/3, 0, −1/7)", "equivalent_wavevectors": 2, "frequency_cm-1": 50, "speed_km_per_s": 5.9, "lifetime_ps": 8.8, "percent_of_heat": 3.8}, {"branch": 2, "at": "q = (0, 0, 1/7)", "equivalent_wavevectors": 2, "frequency_cm-1": 26, "speed_km_per_s": 3.4, "lifetime_ps": 26, "percent_of_heat": 3.5}, {"branch": 3, "at": "q = (0, 0, 1/7)", "equivalent_wavevectors": 2, "frequency_cm-1": 48, "speed_km_per_s": 6.2, "lifetime_ps": 6.9, "percent_of_heat": 3.2}, {"branch": 1, "at": "q = (0, 0, 1/7)", "equivalent_wavevectors": 2, "frequency_cm-1": 25, "speed_km_per_s": 3.3, "lifetime_ps": 24, "percent_of_heat": 3.1}, {"branch": 1, "at": "q = (0, 1/7, 0)", "equivalent_wavevectors": 2, "frequency_cm-1": 29, "speed_km_per_s": 3.3, "lifetime_ps": 16, "percent_of_heat": 2.8}, {"branch": 3, "at": "q = (1/3, 0, 0)", "equivalent_wavevectors": 2, "frequency_cm-1": 44, "speed_km_per_s": 5.9, "lifetime_ps": 6.9, "percent_of_heat": 2.8}, {"branch": 3, "at": "q = (0, 1/7, 0)", "equivalent_wavevectors": 2, "frequency_cm-1": 51, "speed_km_per_s": 5.6, "lifetime_ps": 5.6, "percent_of_heat": 2.7}, {"branch": 2, "at": "q = (1/3, 0, 0)", "equivalent_wavevectors": 2, "frequency_cm-1": 27, "speed_km_per_s": 3.5, "lifetime_ps": 16, "percent_of_heat": 2.3}], "heat_capacity_weighted_anharmonic_linewidth_percent_of_frequency": 6.4, "cubic_forces_at_classical_thermal_displacements_percent_of_harmonic": 22, "four_phonon_percent_of_heat_carrying_phonons_scattering": 21, "tunnelling_percent_of_conductivity": null}, "ground_state": {"method": "r²SCAN+U", "program": "dft", "energy_above_hull_meV_per_atom": 0, "magnetic_order": "antiferromagnetic"}, "notes_on_the_results": {"notes": ["The direction of the lowest principal value lies 24° from the normal to b and c.", "The conductivity would be 27% higher without four-phonon scattering, and unchanged in the relaxation-time approximation.", "Our own correction for the longest sound waves, which phono3py's mesh samples poorly, gives 13% of the conductivity.", "The grains' walls are taken to scatter every phonon. The conductivity in grains includes 0.59 W/(m K) of tunnelling, which was calculated again with the walls' scattering added to the modes' widths. The values by axis within one grain include tunnelling.", "Tunnelling isn't calculated again for the mean values without four-phonon scattering and with one isotope of each element, but is held at 0.59 W/(m K).", "By the fitted force constants, the lowest optical mode at Γ is 83 cm⁻¹, with 58% of its kinetic energy on Sr (29% on Sr2 and 27% on Sr1) and 33% on O; and the lowest mode of the waves that double the cell, at q = (1, 0, 1/2), is 64 cm⁻¹, with 53% of its kinetic energy on Sr (41% on Sr1), 33% on O (15% on O4 and 12% on O1) and 14% on Ru. A mode can be low because its atoms are heavy, so these shares needn't show which atom is held most loosely.", "At 600 K its phonons are strongly damped. Heat then also shifts their frequencies, which is left out, and can change the value by a third or more.", "A separate calculation of its harmonic spectrum, by frozen waves, found no imaginary mode at its own wavevectors.", "The remaining notes are on the crystal's structure and ground state.", "The crystal has moments on Ru, which has no U, and in our tests on such compounds the gap in r²SCAN+U was typically a third of HSE06's.", "The ground state leaves out spin–orbit coupling, which is strong on Ru, and can change or remove the moments, and with them the order and any gap."]}, "run_times": {"this_property": ["Drawing of randomly displaced supercells: 4 s on 4 vCPUs (Intel Xeon).", "r²SCAN+U single point, 40 runs (spin-polarised): from 37 s (126 atoms, 4 k-points) to 10 min (210 atoms, 4 k-points) on 16 vCPUs, summing to 2.1 h.", "PBEsol+U single point, 2 runs (42 atoms, spin-polarised): 19 s (80 k-points) and 20 s (24 k-points) on 16 vCPUs.", "PBEsol+U relaxation (42 atoms, 24 k-points, spin-polarised, 6 steps): 48 s on 16 vCPUs (Intel Xeon).", "PBEsol+U single point with band energies, 2 runs (42 atoms, 80 k-points, spin-polarised): 40 s (bands at 62 k-points) and 91 s (bands at 37 k-points) on 16 vCPUs.", "PBEsol+U DFPT permittivity and Born charges with their ground state (42 atoms, 36 k-points, further k-points of its own for the field's response, spin-polarised): 1.9 min on 16 vCPUs (AMD EPYC).", "phono3py and FourPhonon, phonon Boltzmann transport with three-phonon scattering and randomly sampled four-phonon processes, after a fit of force constants to given forces (21 atoms, 294 three-phonon q-points): 6.2 min on 16 vCPUs (AMD EPYC).", "Together these used 37 vCPU-hours."]}}